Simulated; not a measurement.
{"formula": "CrO3", "space_group": "Ama2", "property": "large polarons", "method": {"name": "r²SCAN+rVV10, by Fröhlich's model and Feynman's solution of it, from the band masses, the Born charges and the vibrations at Γ, with the response to a field in r²SCAN", "program": "dft", "known_error": "In our tests on six simple semiconductors and halides, the electrons' coupling lay within 20% of the value that follows from measurements in five (listed by Devreese, arXiv:cond-mat/0004497) and was half of it in CuCl (whose measured phonon we took from memory), and holes, edges of d or f bands and compounds of Pb, Bi or Po weren't tested."}, "notes": ["Masses are in electron masses, at the polar phonons' energy from each band edge, and α is the Fröhlich coupling. The model leaves out short-range forces, which can trap a carrier whatever its α.", "Here k is in the reciprocal vectors of the cell that is given.", "The remaining notes are on the crystal's structure and ground state.", "The gap in r²SCAN+rVV10 is typically 20 to 30% too narrow, by our tests."], "caution": "Some of these results are doubtful; see the notes after them.", "values": {"electron_frohlich_coupling": 2.73, "electron_polaron_binding_meV": null, "electron_polaron_mass_m_e": null, "hole_frohlich_coupling": 2.02, "hole_polaron_binding_meV": 199, "hole_polaron_mass_m_e": 4.6, "mean_longitudinal_polar_phonon_meV": 94}, "structure": {"cell": {"a": 5.684, "b": 8.253, "c": 4.683}, "sites": [["Cr", "4b", 0.25, 0.1033, 0], ["O", "4a", 0, 0, 0.1158], ["O", "4b", 0.25, 0.1192, 0.6679], ["O", "4b", 0.25, 0.2778, 0.1313]], "relaxed_in": "r²SCAN+rVV10", "starting_structure": "a calculated one from the Materials Project"}, "ground_state": {"method": "r²SCAN+rVV10", "program": "dft", "energy_above_hull_meV_per_atom": 43, "magnetic_order": "none"}, "notes_on_the_results": {"notes": ["ε∞ is 4.04 and ε₀ is 6.44, and 1/ε∞ − 1/ε₀, as a mean over directions, is 0.0806. The longitudinal polar modes that screen most lie between 43 and 135 meV. One mean stands for them only roughly.", "Electrons, at a point near k = (0, 0, 0.4): the conductivity mass is 7.0, and α uses ⟨√m⟩² = 7.8. Summed over the polar modes, α is 2.73, and with a mean phonon of 93 meV the length √(ħ/2mω) is 2.3 Å. The polaron is bound by 264 meV, and its mass is 14. With the band's anisotropy, the coupling is taken to add to the polaron's mass as α = 3.32 would in a round band. By direction and band, the masses run from about 3.7 to 13 or more, so one mass stands for them only roughly. The polaron's binding and mass count as no value, and α is rough, since the length is too short for a model that treats the crystal as a continuum. At 0.57 Å⁻¹ from this edge the band is still within 0.03 eV of it, where even the heaviest fitted mass would put it 0.09 eV away. So these carriers are heavier along that way than the model takes them to be, and their values are rough.", "Holes, at the zone-boundary point k = (0.5, 0.5, 0.5): the conductivity mass is 2.5, and α uses ⟨√m⟩² = 3.7. Summed over the polar modes, α is 2.02, and with a mean phonon of 96 meV the length √(ħ/2mω) is 3.3 Å. The polaron is bound by 199 meV, and its mass is 4.6. With the band's anisotropy, the coupling is taken to add to the polaron's mass as α = 2.93 would in a round band. By direction and band, the masses run from about 0.96 to 21 or more, so one mass stands for them only roughly. So heavy a carrier, with so short a length, may really be a small polaron, which this model doesn't describe."]}, "run_times": {"this_property": ["r²SCAN+rVV10 finite-difference Γ-point phonons with their ground state (8 atoms, 144 k-points): 34 s on 16 vCPUs (AMD EPYC).", "r²SCAN DFPT permittivity and Born charges with their ground state (8 atoms, 144 k-points, further k-points of its own for the field's response): 9 s on 16 vCPUs (AMD EPYC).", "r²SCAN+rVV10 single point with band energies, 3 runs (8 atoms, 90 k-points): from 7 s (bands at 10 k-points) to 13 s (bands at 105 k-points) on 4 vCPUs (AMD EPYC), summing to 32 s.", "Together these used 14 vCPU-minutes."]}}